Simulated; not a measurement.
{"series": "3.0 guests per nm² at the asymmetric 52.2° boundary (3 -4 0)/(2 -11 10) (Σ75) of RuAl (CsCl type)", "what_changes": "the guest", "about": "These values are gathered from the members' own records, and the series may have further members that aren't given here. A pair of members is compared in the methods that have both. The methods disagree on it if two put it in opposite orders, each by more than any stated margin, and it's otherwise too close to tell if one is within that margin. Signs are counted likewise. A percentage is null where the mean size is within the margin. Agreement between methods doesn't show that they're right.", "quantities": [{"quantity": "the added specific resistance at 300 K, in fΩ m²", "methods_and_checks": ["Plane-wave DFT, of one flat boundary in a small repeat, which r²SCAN relaxed from learned potentials' proposals. Clean, it has about 1.3 fΩ m² in r²SCAN. A resistance is from the Landauer transmission, and leaves out the perfect crystals' ballistic one. We found no usable measurement of what a known amount of an impurity adds to a boundary's resistance. On elemental metals' clean boundaries this method missed its lab check, as in earlier studies, since real polycrystals resisted up to several times as much. These energies haven't been compared with measurements."], "agreement": {"margin": 0.02, "all methods": {"on_each_pair's_order": {"agree": 33, "disagree": 1, "too_close_to_tell": 2}}, "PBEsol against r²SCAN": {"on_each_pair's_order": {"agree": 33, "disagree": 0, "too_close_to_tell": 3}, "mean_difference": -0.0367, "mean_absolute_difference_as_percent_of_the_mean_size": 8.3}, "LAK against r²SCAN": {"on_each_pair's_order": {"agree": 34, "disagree": 0, "too_close_to_tell": 2}, "mean_difference": 0.046, "mean_absolute_difference_as_percent_of_the_mean_size": 10.5}}}, {"quantity": "the segregation energy from the bulk, in eV for each guest, which favours the boundary if negative"}]}